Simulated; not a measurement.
{"formula": "Nb4RuPt3", "space_group": "Pmmm", "property": "electric field gradients and quadrupole couplings", "method": {"name": "r²SCAN", "program": "dft", "known_error": "These runs use's own PAW data, which differ from the ground state's."}, "notes": ["The gradients are for atoms at rest. Vzz is the tensor's principal value of largest size. A coupling is the size of eQVzz/h, for the isotope's tabulated quadrupole moment Q (Stone, IAEA, INDC(NDS)-0833, 2021). A site's number counts its element's sites in the structure's order.", "Spin–orbit coupling is left out, which can move the gradients at and beside Pt. In our tests it moved some heavy elements' by next to nothing, and Bi's in Bi₂Se₃ by over half."], "caution": "Some of these results are doubtful; see the notes after them.", "values": {"sites": {"Nb1": {"Vzz_1e21_V_per_m2": -0.56, "asymmetry": 0.31, "isotope": "93Nb", "quadrupole_coupling_size_MHz": 4.37, "highest_NQR_line_MHz": 0.722}, "Nb2": {"Vzz_1e21_V_per_m2": -0.71, "asymmetry": 0.53, "isotope": "93Nb", "quadrupole_coupling_size_MHz": 5.5, "highest_NQR_line_MHz": 0.896}, "Nb3": {"Vzz_1e21_V_per_m2": -0.47, "asymmetry": 0.65, "isotope": "93Nb", "quadrupole_coupling_size_MHz": 3.65, "highest_NQR_line_MHz": 0.587}, "Ru": {"Vzz_1e21_V_per_m2": 0.81, "asymmetry": 0.68, "isotope": "101Ru", "quadrupole_coupling_size_MHz": 9.06, "highest_NQR_line_MHz": 2.53}, "Pt1": {"Vzz_1e21_V_per_m2": -6.45, "asymmetry": 0.33, "Vzz_axis": "along b"}, "Pt2": {"Vzz_1e21_V_per_m2": -4.6, "asymmetry": 0.12, "Vzz_axis": "along b"}}}, "structure": {"cell": {"a": 4.012, "b": 4.001, "c": 7.988}, "sites": [["Nb", "1a", 0, 0, 0], ["Nb", "1c", 0, 0, 0.5], ["Nb", "2s", 0.5, 0, 0.2445], ["Ru", "1f", 0.5, 0.5, 0], ["Pt", "1h", 0.5, 0.5, 0.5], ["Pt", "2r", 0, 0.5, 0.2524]], "relaxed_in": "r²SCAN", "starting_structure": "a calculated one from the Alexandria database"}, "ground_state": {"method": "r²SCAN", "program": "dft", "energy_above_hull_meV_per_atom": 13, "magnetic_order": "none"}, "notes_on_the_results": {"notes": ["By Löwdin's projections in the DFT code, Pt1's d orbitals hold 8.82 electrons, and dxy + dx²−y² − (dxz + dyz)/2 − dz² is 0.00, with z along the axis of Vzz; Pt2's d orbitals hold 8.80 electrons, and dxy + dx²−y² − (dxz + dyz)/2 − dz² is +0.02, with z along the axis of Vzz. These counts move charge from anions to cations, so they compare only between sites with like neighbours, and to about 0.03 electron. A positive imbalance makes Vzz more positive, but uneven p orbitals, which aren't counted, often outweigh it.", "The gradient at Pt1 and Pt2 is what is left of large parts that cancel.", "At Nb1, Nb2, Nb3 and Ru, a coarser mesh of k-points may change the gradient by up to a quarter, or by 0.04 × 10²¹ V/m² where it is small.", "We haven't compared a gradient at Pt1 and Pt2 with measurement, so the known error doesn't cover it."]}, "run_times": {"this_property": ["r²SCAN single point with electric field gradients (8 atoms, 3,072 k-points): 1.9 min on 4 vCPUs (Intel Xeon).", "r²SCAN single point with electric field gradients on a coarser k-mesh as a check (8 atoms, 1,452 k-points): 2.0 min on 4 vCPUs (Intel Xeon).", "r²SCAN single point (8 atoms, 648 k-points): 30 s on 4 vCPUs (AMD EPYC).", "Together these used 17 vCPU-minutes."]}}